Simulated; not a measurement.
{"formula": "CdAl2Br8", "space_group": "C2/m", "property": "relaxed structure and formation energy", "method": {"name": "r²SCAN+rVV10", "program": "dft", "known_error": "On crystals of molecules or chains in our tests, it missed measured formation enthalpies by 0.07 eV per atom and volumes by 3% on average. Its competing phases and elements may have used any of our builds. Put on one zero, their energies agreed within 0.13 meV per atom in nine of ten, but about one magnetic run in fifty ended in another state."}, "notes": ["A learned potential took the relaxation's first steps, and DFT finished it. No distortion of lower symmetry was looked for, except any that an order of spins or orbitals brings, so the crystal may be unstable against one.", "The hull is built from a list of measured and predicted phases of these elements, in the same method. Most of those were relaxed by a learned potential and then loosely by DFT, which in a few left the potential's cell as it was.", "A label such as Br1 counts that element's sites, in the structure's order.", "The formation energy is relative to hcp Cd, fcc Al and solid Br₂.", "The gap of a halide in r²SCAN+rVV10 is typically 25 to 35% too narrow, by our tests."], "caution": "Some of these results are doubtful; see the notes after them.", "values": {"formation_energy_eV_per_atom": -1.187, "energy_above_hull_meV_per_atom": 7, "cohesive_energy_eV_per_atom": 3.07, "band_gap_eV": 3.65, "gap_is_direct": true, "least_direct_gap_eV": 3.65, "density_g_per_cm3": 3.87, "volume_Å3_per_atom": 31.44, "magnetic_order": "none", "dimensions_of_bonding": 1, "is_polar": false, "nearest_neighbours_Å": {"Al–Br": 2.26, "Cd–Br": 2.77}, "neighbours": {"Cd": "6 Br (4 at 2.77 and 2 at 2.82 Å) [CdBr₆ octahedron, angles 83 to 97°]", "Al": "4 Br (1 at 2.26, 1 at 2.32 and 2 at 2.35 Å) [AlBr₄ tetrahedron, angles 102 to 113°]", "Br1": "1 Al at 2.32 Å and 1 Cd at 2.82 Å (Al–Br–Cd 124°)", "Br2": "1 Al at 2.26 Å", "Br3": "1 Al at 2.35 Å and 1 Cd at 2.77 Å (Al–Br–Cd 86°)"}, "shortest_distances_of_other_pairs_Å": {"Cd–Al": 3.5}, "lowest_mixture_of_other_formulas": [{"formula": "AlBr3", "space_group": "C2/m", "share_of_atoms": 0.727, "formation_energy_eV_per_atom": -1.246, "structure_is_by_analogy": true}, {"formula": "CdBr2", "space_group": "P6_3mc", "share_of_atoms": 0.273, "formation_energy_eV_per_atom": -1.048, "structure_is_from": "the Materials Project"}], "energy_above_that_mixture_meV_per_atom": 5}, "structure": {"cell": {"a": 13.517, "b": 8.039, "c": 6.379, "beta": 93.79}, "sites": [["Cd", "2a", 0, 0, 0], ["Al", "4i", 0.1791, 0, 0.6281], ["Br", "4i", 0.1763, 0, 0.2633], ["Br", "4i", 0.3402, 0, 0.7486], ["Br", "8j", 0.0906, 0.2275, 0.75]], "relaxed_in": "r²SCAN+rVV10", "before_relaxation": {"source": "a calculated one from the Alexandria database", "space_group": "C2/m", "cell": {"a": 12.733, "b": 10.383, "c": 6.497, "beta": 96.27}, "sites": [["Cd", "2a", 0, 0, 0], ["Al", "4i", 0.1984, 0, 0.6544], ["Br", "4i", 0.1917, 0, 0.2923], ["Br", "4i", 0.3709, 0, 0.7866], ["Br", "8j", 0.1032, 0.1776, 0.769]]}}, "notes_on_the_results": {"notes": ["The crystal's relaxation moved far from the starting structure.", "Through its 6 Br, Cd shares edges with 2 Al, and corners with 2 Al. Through its 4 Br, Al shares an edge with 1 Cd, and a corner with 1 Cd.", "The strongest bonds, judged by their lengths, form chains, and the shortest contact between those is Br–Br at 3.84 Å.", "The crystal lies 7 meV per atom above another structure of this formula, one from the Materials Project in space group Pc. That structure has a formation energy of −1.194 eV per atom and 31.0 Å³ per atom, and is listed with 22 atoms in its primitive cell. On its own mesh of k-points, that structure's gap is 3.7 eV in r²SCAN+rVV10.", "The AlBr₃ in the mixture lies 26 meV per atom below a measured form, which is in space group P2_1/c (COD 1557154).", "No moments survive from a start with parallel spins.", "The band gap is direct, at Γ."]}, "run_times": {"relaxation_and_ground_state": ["The learned potential PET-MAD, first guess at the structure, which DFT may not use (11 atoms): 10 s on 4 vCPUs (Intel Xeon).", "r²SCAN+rVV10 single point (11 atoms, 30 k-points, spin-polarised): 10 s on 4 vCPUs (AMD EPYC).", "r²SCAN+rVV10 relaxation, 3 runs (11 atoms): from 7 s (120 k-points, 2 steps) to 9 s (30 k-points, 2 steps) on 16 vCPUs, summing to 24 s.", "r²SCAN+rVV10 single point with band energies (11 atoms, 30 k-points, bands at 67 k-points): 21 s on 16 vCPUs (Intel Xeon).", "r²SCAN+rVV10 single point with band energies (11 atoms, 30 k-points, bands at 5 k-points): 6 s on 4 vCPUs (AMD EPYC).", "Together these used 14 vCPU-minutes."]}}